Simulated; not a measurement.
{"formula": "Li5PtO4", "space_group": "P-1", "property": "band gap", "method": {"name": "HSE06, without phonons or spin–orbit coupling", "program": "dft", "known_error": "In our one test on a magnet of a 4d or 5d metal HSE06's gap was about 2 eV wider than the measured one, and in 44 magnetic insulators of 3d metals it missed by 0.7 eV on average."}, "notes": ["Whether the gap is direct is judged in the zone of the magnetic cell, which is twice as large as the crystal's primitive cell and folds its bands.", "Spin–orbit coupling, which is left out, may change this gap.", "The remaining notes are on the crystal's structure and ground state.", "The magnetic orders were compared without spin–orbit coupling, which is strong on Pt, and can change which is lowest.", "r²SCAN can choose the wrong magnetic order, or give one to a crystal that really has none."], "caution": "Some of these results are doubtful; see the notes after them.", "structure": {"cell": {"a": 3.492, "b": 5.002, "c": 5.632, "alpha": 89.57, "beta": 75.45, "gamma": 82.83}, "sites": [["Li", "1a", 0, 0, 0], ["Li", "2i", 0.3112, 0.9966, 0.3525], ["Li", "2i", 0.3116, 0.4763, 0.8549], ["Pt", "1g", 0, 0.5, 0.5], ["O", "2i", 0.1487, 0.1744, 0.6765], ["O", "2i", 0.2303, 0.3163, 0.1714]], "relaxed_in": "r²SCAN", "starting_structure": "a calculated one from the Alexandria database"}, "values": {"band_gap_eV": 1.51, "gap_type": "direct", "least_direct_gap_eV": 1.51, "band_gap_with_spin_orbit_eV": null, "sizes_of_the_largest_moments_within_atomic_spheres_μB": {"Pt": 0.47}}, "ground_state": {"method": "r²SCAN", "program": "dft", "energy_above_hull_meV_per_atom": 75, "band_gap_eV": 0.26, "band_gap_with_spin_orbit_eV": 0.22, "magnetic_order": "antiferromagnetic"}, "notes_on_the_results": {"notes": ["HSE06 can hold up moments and open a false gap in a compound of a 4d or 5d metal that is really a metal, as many ruthenates and molybdates are.", "HSE06 with spin–orbit coupling isn't set up here for magnets. The change that the coupling makes in r²SCAN would leave a gap of 1.47 eV, but what it does to this partly filled shell there needn't hold in HSE06."]}, "run_times": {"this_property": ["HSE06 single point with band energies, 2 runs (20 atoms, 45 k-points, spin-polarised): 80 s (bands at 9 k-points) and 83 s (bands at 7 k-points) on 16 vCPUs (Intel Xeon)."]}}